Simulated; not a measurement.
{"formula": "LiCa3OsO6", "space_group": "R-3c", "property": "sound speeds, the Debye temperature, and rough estimates of the thermal conductivity", "method": {"name": "Christoffel's equation for sound, starting from the crystal as relaxed in RPBE", "program": "dft", "run_in": "RPBE", "by_quantity": ["Debye temperature, longitudinal speed of sound, transverse speed of sound: RPBE, from the elastic constants"], "in_general": "The elastic constants, from strained cells in the ground state's own method, give the speeds and the Debye temperature. Cahill's model gives the conductivity of a glass, and Slack's formula a rough one for the crystal, with no scattering calculated and the anharmonicity guessed from Poisson's ratio. In our test on 51 measured crystals, with r²SCAN's elastic constants, Slack's was typically off by a factor of 2.6, either way. The ground state's own program gives the stresses. Our own scripts fit the elastic constants to them, and apply the published formulas."}, "structure": {"cell": {"a": 9.462, "c": 10.959}, "sites": [["Li", "6a", 0, 0, 0.25], ["Ca", "18e", 0.3496, 0, 0.25], ["Os", "6b", 0, 0, 0], ["O", "36f", 0.0319, 0.1849, 0.3947]], "relaxed_in": "RPBE", "starting_structure": "a measured one from the Crystallography Open Database"}, "values": {"longitudinal_sound_speed_of_a_polycrystal_in_km/s": 5.61, "shear_sound_speed_of_a_polycrystal_in_km/s": 3.17, "Debye_mean_of_the_sound_speeds_in_km/s": 3.5, "highest_sound_speed_in_any_direction_in_km/s": 6.2, "lowest_sound_speed_in_any_direction_in_km/s": 2.76, "acoustic_impedance_of_a_polycrystal_in_MRayl": 27.2, "Debye_temperature_from_the_elastic_constants_in_K": 445, "least_lattice_thermal_conductivity_at_300_K_by_Cahill's_model_in_W/(m_K)": 1.05, "lattice_thermal_conductivity_at_300_K_by_Slack's_formula_in_W/(m_K)": 4.2}, "notes_on_the_results": {"notes": ["Sound, from the elastic constants by the DFT code's RPBE: in a polycrystal 5.61 km/s lengthwise and 3.17 in shear, from a bulk modulus of 87.8 GPa, a shear modulus of 48.6 GPa and a density of 4.85 g/cm³. Its acoustic impedance is 27.2 MRayl.", "The three waves' speeds in km/s are 5.46, 3.33 and 2.76 along a; 6.20, 3.31 and 3.31 along c. Over all directions they range from 2.76 to 6.20.", "Debye temperature: 445 K, from a mean speed of 3.50 km/s, which is over the single crystal's directions and weights the slowest waves most.", "Cahill's model gives 1.05 W/(m K) at 300 K for the conductivity that its lattice would have as a glass, which is roughly the least that it could have.", "Slack's formula gives 4.2 W/(m K) at 300 K, for 22 atoms in the primitive cell and a Grüneisen parameter of 1.58, which is only guessed from Poisson's ratio, 0.27. No scattering of phonons was calculated."]}, "run_times": {"this_calculation": ["RPBE relaxation in a fixed cell for the elastic constants, 5 runs (22 atoms, 196 k-points, spin-polarised): from 51 s to 2.5 min (both of those: 4 steps) on 16 vCPUs (Intel Xeon), summing to 8.6 min."]}}